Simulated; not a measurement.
{"formula": "K4PaNp3O12", "space_group": "R-3", "property": "relaxed structure and formation energy", "method": {"name": "r²SCAN+U (U = 1 eV on Np)", "program": "dft", "known_error": "On 18 oxides and halides of Np and Pu in our tests, each left out of the fit of its elements' energies, it missed measured formation enthalpies by 0.04 eV per atom on average, but, partly against estimated enthalpies, it put some halides 0.05 to 0.27 too low."}, "notes": ["A learned potential took the relaxation's first steps, and DFT finished it. No distortion of lower symmetry was looked for, except any that an order of spins or orbitals brings, so the crystal may be unstable against one.", "The values with spin–orbit coupling rest on a further run, with no atom moved and the spins started along c. All the others leave it out.", "The hull is built from a list of measured and predicted phases of these elements, in the same method. Most of those were relaxed by a learned potential and then loosely by DFT, which in a few left the potential's cell as it was.", "The energies of the metals with a U, and of O₂, F₂ and Cl₂, each have a shift that is fitted to measured formation enthalpies.", "A label such as K1 counts that element's sites, in the structure's order.", "The formation energy is relative to bcc K, tetragonal Pa, Np's fitted energy and O₂'s fitted energy.", "Our list of phases has no other structure of this formula, so none was compared.", "Few compounds of Pa have been made, so a missing competing phase is likelier than usual.", "The moments on neptunium are the spins alone, without the orbital moment, which opposes the spin and is usually as large or larger. The real moments on neptunium, and their order, may be quite different, or they may vanish.", "Protactinium and neptunium have no stable isotopes, so this crystal is radioactive.", "The formation energy isn't corrected for spin–orbit coupling.", "In our tests on NpO₂ and PuO₂, the gap in r²SCAN+U was 0.9 to 1.4 eV too narrow (against the measured gaps in McCleskey et al., J. Appl. Phys. 113, 013515, 2013).", "With spin–orbit coupling a gap in r²SCAN+U is usually too narrow, so it needn't be nearer the real one than the gap without.", "r²SCAN+U can choose the wrong magnetic order, or give one to a crystal that really has none."], "caution": "Some of these results are doubtful; see the notes after them.", "values": {"formation_energy_eV_per_atom": -3.071, "energy_above_hull_meV_per_atom": 19, "band_gap_eV": 1.75, "density_g_per_cm3": 6.65, "volume_Å3_per_atom": 16.1, "magnetic_order": "ferromagnetic", "kind_of_order_is_decided_in_this_method": true, "net_moment_μB_per_formula_unit": 6.0, "band_gap_with_spin_orbit_eV": 1.62, "dimensions_of_bonding": 3, "is_polar": false, "nearest_neighbours_Å": {"Np–O": 2.01, "Pa–O": 2.17, "K–O": 2.94}, "neighbours": {"K1": "12 O (6 at 3.05 and 6 at 3.07 Å) [KO₁₂ cuboctahedron]", "K2": "12 O at 2.94 to 3.15 Å [KO₁₂ cuboctahedron]", "Pa": "6 O at 2.17 Å [PaO₆ octahedron]", "Np": "6 O (2 at 2.01, 2 at 2.15 and 2 at 2.31 Å) [NpO₆ octahedron, uneven bonds]", "O1": "2 Np at 2.01 and 2.31 Å (176° apart) and 4 K (1 at 2.99, 2 at 3.05 and 1 at 3.13 Å)", "O2": "1 Np at 2.15 Å, 1 Pa at 2.17 Å and 4 K at 2.94 to 3.15 Å"}, "shortest_distances_of_other_pairs_Å": {"K–Pa": 3.74, "K–Np": 3.74}, "lowest_mixture_of_other_formulas": [{"formula": "K2NpO4", "space_group": "I4/mmm", "share_of_atoms": 0.525, "formation_energy_eV_per_atom": -2.67, "structure_is_from": "the Materials Project"}, {"formula": "KPaO3", "space_group": "Pm-3m", "share_of_atoms": 0.25, "formation_energy_eV_per_atom": -3.456, "structure_is_from": "the Materials Project"}, {"formula": "NpO2", "space_group": "Fm-3m", "share_of_atoms": 0.225, "formation_energy_eV_per_atom": -3.662, "structure_is_from": "the Materials Project"}], "energy_above_that_mixture_meV_per_atom": 19}, "structure": {"cell": {"a": 12.192, "c": 7.505}, "sites": [["K", "3a", 0, 0, 0], ["K", "9e", 0.5, 0, 0], ["Pa", "3b", 0, 0, 0.5], ["Np", "9d", 0.5, 0, 0.5], ["O", "18f", 0.0074, 0.2537, 0.9811], ["O", "18f", 0.0754, 0.9075, 0.6665]], "relaxed_in": "r²SCAN+U (U = 1 eV on Np)", "before_relaxation": {"source": "a calculated one from the Alexandria database", "space_group": "Im-3m", "cell": {"a": 8.638}, "sites": [["K", "8c", 0.25, 0.25, 0.25], ["Pa", "2a", 0, 0, 0], ["Np", "6b", 0, 0.5, 0.5], ["O", "12d", 0.25, 0, 0.5], ["O", "12e", 0.2522, 0, 0]]}}, "notes_on_the_results": {"notes": ["The crystal's relaxation began in space group Im-3m with 20 atoms in the primitive cell, and didn't keep that symmetry.", "Through its 6 O, Pa shares corners with 6 Np. Through its 6 O, Np shares corners with 2 Pa and 4 Np (Np–O–Np 176°). That count leaves out K.", "Occupations of the f shells' natural orbitals, out of 1 for each spin, with U = 1 eV on Np: Np, majority 0.99 × 2, 0.38, 0.26, 0.16, 0.09, 0.08 and minority 0.25, 0.18, 0.13, 0.09, 0.07, 0.05, 0.00. These 5f orbitals are found without spin–orbit coupling, which would mix them, so the real states are combinations of them.", "The electrons with a U may settle in several states, and this is the lowest that a search found in this cell. The orbitals with a U have less symmetry than the starting structure, and the atoms were free to follow. An order of f orbitals can distort a crystal far more here than it really does.", "Whether the band gap is direct is left open, since the calculated cell is nearly 4 copies of a smaller one, whose bands it folds together."]}, "run_times": {"relaxation_and_ground_state": ["The learned potential PET-OMat, first guess at the structure, which DFT may not use (20 atoms): 7 s on 4 vCPUs (Intel Xeon).", "r²SCAN+U single point, 9 runs (20 atoms): from 14 s (3×3×3 k-mesh, light settings) to 1.8 min (32 k-points, spin-polarised, light settings) on 4 vCPUs (Intel Xeon), summing to 7.9 min.", "r²SCAN+U single point, 6 runs (spin-polarised): from 21 s (20 atoms, 3×3×3 k-mesh, light settings) to 3.1 min (80 atoms, 8 k-points, light settings) on 16 vCPUs, summing to 8.1 min.", "r²SCAN+U search for the lowest filling of the orbitals, 3 runs (20 atoms, 2×2×2 k-mesh, spin-polarised, light settings): 38 s to 3.9 min each on 4 vCPUs (Intel Xeon), summing to 6.2 min.", "r²SCAN+U relaxation (20 atoms, 3×3×3 k-mesh, spin-polarised, 23 steps): 18 min on 4 vCPUs (Intel Xeon).", "r²SCAN+U relaxation, 5 runs (spin-polarised): from 32 s (20 atoms, 3×3×3 k-mesh, 4 steps) to 49 min (40 atoms, 128 k-points, 4 steps) on 16 vCPUs (Intel Xeon), summing to 57 min.", "r²SCAN+U relaxation (80 atoms, 64 k-points, spin-polarised, 4 steps): 24 min on 32 vCPUs (Intel Xeon).", "r²SCAN+U single point with band energies, 3 runs (20 atoms, spin-polarised): from 19 s (3×3×3 k-mesh, bands at 13 k-points) to 1.7 min (256 k-points, bands at 57 k-points) on 16 vCPUs (Intel Xeon), summing to 3.3 min.", "r²SCAN+U+SOC single point with band energies, 2 runs (20 atoms, 3×3×3 k-mesh): 67 s (bands at 13 k-points) and 3.9 min (with a search for the band edges over many further k-points) on 16 vCPUs (AMD EPYC).", "Together these used 35 vCPU-hours."]}}